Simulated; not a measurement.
{"formula": "Er2Ni12As7", "space_group": "P-6", "property": "Bader charges", "method": {"name": "r²SCAN, with Bader's analysis of the density", "program": "our DFT code", "known_error": "In our tests on ten compounds of lanthanides with 4f in the core, our DFT code's charge on the lanthanide was 0.03 to 0.08 e higher than VASP's, and no other element's differed by more."}, "notes": ["Sites are numbered by element in the order of the structure's list, and are given only where an element's atoms differ by 0.05 e or more.", "A Bader charge is not an oxidation state: in a salt it's usually smaller, and in an alloy it also counts how the atoms share the space.", "Our own script averages the atoms' charges, and gives any maximum of the density on a bond between two like atoms of a non-metal or metalloid to those atoms.", "Electrons between the atoms, as in an electride, count as an atom's unless the density has a maximum there.", "The remaining notes are on the crystal's structure and ground state.", "Er is calculated as trivalent, with its 4f electrons held in the core, so their moment and levels are left out. Its PAW file is pslibrary's, regenerated with an added f projector that was set by agreement with VASP."], "values": {"mean_charges_e": {"Er": 1.65, "Ni": 0.04, "As": -0.53}, "charges_of_unlike_sites_e": {"Ni1": -0.07, "Ni2": 0.02, "Ni3": -0.06, "Ni4": 0.25, "As1": -0.28, "As2": -0.56, "As3": -0.59}, "mean_basin_volumes_Å3": {"Er": 14.7, "Ni": 11.5, "As": 16.4}}, "structure": {"cell": {"a": 9.275, "c": 3.786}, "sites": [["Er", "1a", 0, 0, 0], ["Er", "1d", "1/3", "2/3", 0.5], ["Ni", "3j", 0.104, 0.3918, 0], ["Ni", "3j", 0.3871, 0.2055, 0], ["Ni", "3k", 0.044, 0.7603, 0.5], ["Ni", "3k", 0.5511, 0.1221, 0.5], ["As", "1e", "2/3", "1/3", 0], ["As", "3j", 0.0723, 0.6224, 0], ["As", "3k", 0.2592, 0.0358, 0.5]], "relaxed_in": "r²SCAN", "starting_structure": "a measured one from the Crystallography Open Database"}, "ground_state": {"method": "r²SCAN", "program": "our DFT code", "energy_above_hull_meV_per_atom": 0, "magnetic_order_without_4f_moments": "none"}, "run_times": {"this_property": ["Our DFT code, r²SCAN single point with Bader charges (21 atoms, 351 k-points): 53 s on 16 vCPUs (AMD EPYC)."]}}